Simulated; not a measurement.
{"formula": "VRuAs", "space_group": "F-43m", "property": "point defect", "of": {"defect": "V vacancy"}, "method": {"name": "r²SCAN supercell at one k-point, searched from several starting structures in PBEsol, corrected for its size, and set against HSE06's band edges", "program": "VASP 6.6.1, with our DFT code for the band edges and the permittivity, and pydefect 0.10.1 for the correction"}, "caution": "Some of these results are doubtful; see the notes after them.", "values": {"host_band_gap_eV": 1.16, "stable_charges": null, "transition_levels": [{"charges": "+1/-3", "above_valence_band_eV": null, "below_conduction_band_eV": null}], "formation_energy_with_fermi_level_at_valence_band_top_eV": {"+3": 1.1, "+2": 0.84, "+1": 0.61, "-1": 2.35, "-3": null}, "formation_energy_with_fermi_level_in_mid_gap_eV": 1.19, "growth_for_these_energies": {"favours_the_defect": "most", "chemical_potentials_from_elements_at_0_K_eV": {"V": -0.68}, "in_equilibrium_with": ["solid RuAs₂ from the Materials Project", "solid V₂Ru₅As (structure by analogy)"]}, "opposite_growth": {"chemical_potentials_from_elements_at_0_K_eV": {"V": -0.66}, "in_equilibrium_with": ["solid VAs from the Materials Project", "solid V₂Ru₅As (structure by analogy)"], "adds_to_formation_energy_eV": 0.02}}, "structure": {"cell": {"a": 5.75}, "sites": [["V", "4a", 0, 0, 0], ["Ru", "4c", 0.25, 0.25, 0.25], ["As", "4b", 0.5, 0.5, 0.5]], "relaxed_in": "r²SCAN", "starting_structure": "a calculated one from the Open Quantum Materials Database"}, "ground_state": {"method": "r²SCAN", "program": "our DFT code", "energy_above_hull_meV_per_atom": 0, "magnetic_order": "none"}, "notes_on_the_results": {"notes": ["Charges from +3 to −3 were calculated, in a supercell of 48 atoms whose images lie 10.0 Å apart. There, at one mean-value k-point, away from Γ, VASP relaxed 21 defect structures with PBEsol, and then, with r²SCAN, the best at each charge that the defect held. A relaxation stops, often at its first step in the second functional, once it is predicted to gain under 4 meV more in the first or 8 meV in the second, and that gain is counted. One that runs out of steps may have up to 50 meV left. The size correction (after Kumagai and Oba) uses a static permittivity of 45.", "Aligned by the mean electrostatic potential, HSE06's valence-band top lies 0.29 eV below r²SCAN's, and its conduction-band bottom 0.45 eV above r²SCAN's, whose gap is 0.43 eV with the supercell's settings. Unless it is said below, a deep level stays put while those edges move, so its depth changes by that edge's shift.", "At a charge of +1, its 4 nearest Ru (at first 2.49 Å away) move about 0.15 Å inwards, and its 6 nearest As (at first 2.87 Å away) move about 0.05 Å outwards. At a charge of −3, with two unpaired electrons, its 4 nearest Ru (at first 2.49 Å away) move about 0.1 Å outwards, and its 6 nearest As (at first 2.87 Å away) move about 0.05 Å inwards.", "At a charge of −3 the defect can capture a hole from the valence-band top, which frees 0.85 eV. Its luminescence isn't settled, since its level (−2/−3) turns on whether one of its orbitals moves with a band edge, which is in doubt, so these numbers are only for information. The atoms then move, by 2.1 amu^½ Å in mass-weighted distance, and give 0.16 eV to phonons, so the emission peaks at 0.69 eV. By the forces that set off that motion, the phonons' mean energy is 23 meV, and so the Huang–Rhys factor is 7.2. That makes the band 0.14 eV wide at half its height in the cold, and 0.22 eV at 300 K. The two states' parabolas cross 0.73 eV up, which is the classical barrier to capture without light. Any error in HSE06's gap passes into these energies. This capture is at the level (−2/−3), 0.85 eV above the valence-band top and 0.31 eV below the conduction-band bottom. That isn't among the levels above, since the state at a charge of −2 misses being stable by 0.01 eV where it comes nearest. In that state, with three unpaired electrons, its 4 nearest Ru (at first 2.49 Å away) move by under 0.05 Å on average, and its 6 nearest As (at first 2.87 Å away) move by under 0.05 Å on average.", "The spin isn't settled, since with no unpaired electrons the charge of −3 lies only about 0.03 eV higher than with two. This method has missed carriers that trap themselves on low-spin Co in its oxides, so it may miss one on Ru here, and a level near a band edge may in truth be deeper.", "A separate search, for the crystal's doping limits, found this defect lower, with a formation energy at the valence-band top of 4.84 eV at a charge of −4 and 5.61 eV at −5. So which charges are stable isn't settled, nor is any level or energy that this undercuts.", "These numbers aren't settled, and are only for information. The charges that came out stable are +1 and −3. With the Fermi level at the valence-band top, the formation energy came out at 3.19 eV at a charge of −2 and 4.04 eV at −3. Counted from the valence-band top, the runs put the level (+1/−3) at 0.86 eV.", "The energy at a charge of −3 and the levels beside it aren't settled, since they turn on whether one of its orbitals shifts with a band edge from r²SCAN to HSE06. At a charge of +3 and +2, where it isn't stable, the last carriers may be the band's own, which only so small a cell holds near the defect. Each charge's spin was chosen at a k-point that splits degenerate levels, and in PBEsol unless another came close there, so a higher one may be the true one.", "The remaining notes are on the crystal's structure and ground state.", "Learned potentials relaxed some other structures of this formula and put them higher, and DFT didn't calculate them, so one may still be lower.", "In r²SCAN, a gap as narrow as this crystal's is often half the real one, or less."], "on_the_method": {"known_error": "This sort of defect wasn't checked systematically, but donors' levels deeper than 0.1 eV were 0.4 eV from measured ones on average, and anion vacancies' 0.6 eV; formation energies were 0.5 eV off for Schottky and Frenkel pairs, nearly all in halides, and a like calculation of neutral oxygen vacancies was 0.8 eV off."}}, "run_times": {"this_property": ["Our DFT code, r²SCAN single point (3 atoms, 6×6×6 k-mesh): 5 s on 4 vCPUs (AMD EPYC).", "Our DFT code, HSE06 single point with band energies (3 atoms, 7×7×7 k-mesh, bands at 7 k-points): 45 s on 16 vCPUs (AMD EPYC).", "Our DFT code, r²SCAN single point with band energies (3 atoms, 7×7×7 k-mesh, bands at 4 k-points): 5 s on 4 vCPUs (AMD EPYC).", "Our DFT code, r²SCAN DFPT Γ-point phonons, permittivity and Born charges with their ground state (3 atoms, 8×8×8 k-mesh, further k-points of its own for the field's response): 19 s on 4 vCPUs (AMD EPYC).", "pydefect, finite-size charge corrections, 28 runs: 2 to 3 s each on 4 vCPUs (AMD EPYC), summing to 59 s.", "Its runs, timed or not, include those on the perfect crystal, and any on an element, but not those behind its hull of competing phases."]}}